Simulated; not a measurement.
{"formula": "ErPO4", "space_group": "I4_1/amd", "property": "relaxed structure and ground state", "method": {"name": "revPBE+D3", "program": "our DFT code", "in_general": "The crystal is relaxed with density functional theory in our DFT code, a plane-wave PAW code, using revPBE+D3, with spin. That is revPBE, a GGA functional, with the D3(BJ) correction for dispersion forces. DFT starts from a learned potential's guess (PET-MAD or PET-OMat) where that lies near the starting structure, and from the starting structure too where the guess goes far. A few collinear magnetic orders are tried wherever a moment survives, and the relaxation keeps the starting symmetry unless such an order lowers it. All this is at 0 K, for perfectly ordered crystals, without zero-point energy, spin–orbit coupling or a Hubbard U.", "caveats": ["Holding 4f in the core can leave false steps in formation energy against La and Lu, which keep it in the valence. We haven't measured them in revPBE+D3. A frozen 4f shell overstates the lanthanides' contraction. In our r²SCAN tests against measured cells, insulators' volumes were typically 2% too large with Pr or Nd and 1 to 2% too small with Dy to Tm, against 0.5% too large with Y, La or Lu.", "Our PAW files hold the 4f electrons of Er in the core, as those of a trivalent ion, so its 4f moments and levels are left out unless a method treats that shell by name."]}, "notes": ["Er is calculated as trivalent, with its 4f electrons held in the core, so their moment and levels are left out. Its PAW file is pslibrary's, regenerated by Quantum ESPRESSO 7.5's atomic code with an added f projector that was set by agreement with VASP.", "Holding 4f in the core can leave false steps in formation energy against La and Lu, which keep it in the valence. We haven't measured them in revPBE+D3. A frozen 4f shell overstates the lanthanides' contraction. In our r²SCAN tests against measured cells, insulators' volumes were typically 2% too large with Pr or Nd and 1 to 2% too small with Dy to Tm, against 0.5% too large with Y, La or Lu."], "structure": {"origin_choice": 2, "cell": {"a": 6.855, "c": 6.01}, "sites": [["Er", "4a", 0, 0.75, 0.125], ["P", "4b", 0, 0.25, 0.375], ["O", "16h", 0, 0.0732, 0.2134]], "relaxed_in": "revPBE+D3", "starting_structure": "a measured one from the Crystallography Open Database", "before_relaxation": {"space_group": "I4_1/amd", "origin_choice": 2, "cell": {"a": 6.851, "c": 5.997}, "sites": [["Er", "4a", 0, 0.75, 0.125], ["P", "4b", 0, 0.25, 0.375], ["O", "16h", 0, 0.0743, 0.216]]}}, "values": {"volume_Å3_per_atom": 11.77, "density_g_per_cm3": 6.17, "formation_energy_eV_per_atom": -3.01, "band_gap_eV": 6.19, "least_direct_gap_eV": 6.19, "magnetic_order_without_4f_moments": "none"}, "measured": ["Measured at an unlisted temperature: a = 6.851 Å and c = 5.997 Å (Ni et al., American Mineralogist 80, 21, 1995; COD 9001658). The relaxed volume is 0.3% larger. In the measured cell, the relaxed fractional coordinates put every atom within 0.02 Å of its measured place."], "notes_on_the_results": {"notes": ["Relaxed ErPO₄: space group I4_1/amd, 12 atoms in the primitive cell, 11.77 Å³ per atom, 6.17 g/cm³", "Neighbours: Er has 8 O (4 at 2.28 and 4 at 2.37 Å) [distorted ErO₈ triangular dodecahedron]. P has 4 O at 1.55 Å. O has 1 P at 1.55 Å and 2 Er at 2.28 and 2.37 Å. The shortest Er–Er distance is 3.74 Å.", "Formation energy: −3.010 eV per atom, from hcp Er (space group P6_3/mmc), black P (space group Cmce; measured enthalpies usually start from red P or else from white P, which lies higher) and O₂ molecules.", "Magnetism: no moments survive from a start with parallel spins. Er's 4f moment is left out, since its 4f electrons are held in the core.", "Band gap (revPBE+D3): 6.19 eV, direct, at Γ."]}, "run_times": {"this_calculation": ["Our DFT code, revPBE+D3 single point, 2 runs (12 atoms): 7 s (4×4×4 k-mesh, spin-polarised) and 7 s (256 k-points) on 4 vCPUs (Intel Xeon).", "Our DFT code, revPBE+D3 relaxation (12 atoms, 4×4×4 k-mesh, 5 steps): 15 s on 4 vCPUs (Intel Xeon).", "Our DFT code, revPBE+D3 single point with band energies, 2 runs (12 atoms, 4×4×4 k-mesh): 4 s (bands at 3 k-points) and 8 s (bands at 50 k-points) on 4 vCPUs (Intel Xeon).", "s-dftd3, D3 dispersion energies at several volumes (12 atoms): 1 s on 4 vCPUs (AMD EPYC).", "Together these used 2.8 vCPU-minutes."]}}